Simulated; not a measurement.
{"title": "Diffusion of K through Ni₂Al₃, by Ni vacancies", "series": ["Guests in Ni₂Al₃, on the Ni site", "K in intermetallic compounds, on a host atom's site"], "method": "Plane-wave PAW DFT in our DFT code, in a neutral periodic cell of the ideal crystal, of fixed size, at 0 K, with no zero-point energy or spin–orbit coupling. The learned potentials PET-MAD-S 1.6 and PET-OMat-S 1.0 proposed starting structures, and give none of the values. r²SCAN relaxed them with quicker settings: a 2×2×2 k-mesh, a smearing of 0.2 eV, coarser grids, larger cores for a host's late metals, and plane waves that fade out around 390 eV. r²SCAN's energies are single points at those structures, on a 6×6×6 mesh (interpolated from a coarser one) with that cutoff at 510 eV and a search for lower electronic and magnetic states, and are extrapolated from a smearing of 0.1 eV to none. PBEsol, RPBE and optB86b-vdW gave single points on the coarse mesh, with spin only where r²SCAN has moments and with those structures stretched to each one's own lattice, and take r²SCAN's correction for the mesh.", "search": "As the barrier was high, each potential led a search of its own. In the one that is kept, the potential found 46 forms and tried 197 paths between them. Over both, r²SCAN made 46 relaxations, screened the saddles that could matter by single points, and made 33 climbing-image elastic bands, from bent starts. No saddle's vibrations were calculated. The search allows one vacancy, within 5.8 Å of the guest, and at most one host atom on a wrong site, so it leaves out clusters of vacancies. This is diffusion through the perfect lattice, while in a real film grain boundaries are often much faster.", "definitions": "The migration barrier is the highest saddle of the lowest path found on which the guest can travel without end, over the defect's lowest form. The pair has to travel as a whole, so the vacancy must also get round the guest, or leave it and come back. A binding energy is positive where the two attract. The activation energies are the highest saddle over the lone guest on its site, with and without the cost of making the vacancy, and hold at low temperature while few guests are paired. But where a vacancy costs less than the binding energy, most guests on these sites are paired in equilibrium, so the one with equilibrium vacancies counts from the pair, and equals the migration barrier. Clusters aren't allowed for. A guest that prefers another sort of site has to pay that difference too. A removed host atom goes to a reservoir at either of two limits. Each is where the host meets that pure element (face-centred cubic Ni; face-centred cubic Al) or, if that comes first, where the other element's vacancies cost nothing. Each method has its own limits, which are named as in r²SCAN. These are outer bounds, which ignore antisites, the host's other compounds and any that the guest would form. A relaxation volume is by how much the defect would swell the crystal at a fixed shape (which the bulk modulus also assumes), and directions are on the conventional cell's three axes.", "known_errors": "Against measurements, the main method's activation energies with equilibrium vacancies, taken at a pure element's chemical potential or midway between the two and not at these records' narrower limits, were 51% off on average (2.25 eV, and at worst 101% too high, for Mo in MoSi₂) for 10 cases in TiC, ZrC, NbC, NiAl, MoSi₂, TiSi₂, CoSi₂ and TiN, and 9 were too high. That misses our mark for the values. The other functionals erred alike. The cell's size and the search's limits explain a part. The rest, which wasn't tested, is probably that real samples are off stoichiometry, and diffuse by clusters of defects or along boundaries. So diffusion in a real film may be many decades faster. The barrier wasn't checked apart from the other terms. In tests, a final mesh 1.6 times as dense moved 9 barriers by 0.01 eV on average (0.4% of their size, and 0.03 eV at most), and 21 vacancies' formation energies by 0.03 eV on average (1.4% of their size, and 0.13 eV at most). Cells of twice the size moved 14 barriers by 0.09 eV on average (3.0% of their size, and 0.39 eV at most), and 12 vacancies' formation energies by 0.07 eV on average (2.3% of their size, and 0.29 eV at most). VASP in our DFT code's place moved 7 barriers by 0.01 eV on average (0.3% of their size, and 0.02 eV at most), and 4 vacancies' formation energies by 0.01 eV on average (0.3% of their size, and 0.02 eV at most). The search can miss a lower path or form. Of 53 routes that a test searched again, twice as hard and with other potentials, 4 ended with a saddle or a resting form over 0.1 eV lower, and 2 with one that much higher, by up to 23% of the barrier. Binding energies are less sure in proportion. The denser mesh moved 7 of them by 0.03 eV on average (9% of their size, and 0.06 eV at most), and the larger cells moved 10 by 0.04 eV (10%, and 0.14 eV at most).", "doubts": ["Some of these results are doubtful; see the notes after them."], "host": {"name": "Ni₂Al₃", "structure": "Ni₂Al₃ type", "space_group": "P-3m1 (164)", "r²SCAN lattice constants, Å": [4.005, 4.005, 4.869], "r²SCAN bulk modulus, GPa": 145, "supercell": "90 sites, at least 11.96 Å from their images", "formation energy, eV per atom": {"r²SCAN": -0.64, "PBEsol": -0.62, "RPBE": -0.6, "optB86b-vdW": -0.62}, "r²SCAN mean Bader charges, e": {"Ni": -2.75, "Al": 1.83}, "r²SCAN chemical potentials, in eV from the pure elements'": {"Ni-rich": {"Ni": 0.0, "Al": -1.06}, "Al-rich": {"Ni": -1.6, "Al": 0.0}}}, "values": {"migration barrier, eV": {"r²SCAN": 3.35, "PBEsol": 2.99, "RPBE": 2.79, "optB86b-vdW": 2.91}, "vacancy's formation energy, eV": {"against pure Ni": {"r²SCAN": 2.1, "PBEsol": 2.05, "RPBE": 1.93, "optB86b-vdW": 1.96}, "Ni-rich": {"r²SCAN": 2.1, "PBEsol": 2.05, "RPBE": 1.93, "optB86b-vdW": 1.96}, "Al-rich": {"r²SCAN": 0.5, "PBEsol": 0.5, "RPBE": 0.44, "optB86b-vdW": 0.42}}, "activation energy with equilibrium vacancies, eV": {"Ni-rich": {"r²SCAN": 3.35, "PBEsol": 2.99, "RPBE": 2.79, "optB86b-vdW": 2.91}, "Al-rich": {"r²SCAN": 3.35, "PBEsol": 2.99, "RPBE": 2.79, "optB86b-vdW": 2.91}}, "binding energy of the lowest pair, eV": {"r²SCAN": 2.85, "PBEsol": 2.54, "RPBE": 2.63, "optB86b-vdW": 2.53}, "activation energy at a fixed concentration of vacancies, eV": {"r²SCAN": 0.5, "PBEsol": 0.45, "RPBE": 0.16, "optB86b-vdW": 0.38}, "the path's highest hop that moves the guest": {"in which": "an atom of Al moves 1.43 Å", "its top over the lowest pair, eV": {"r²SCAN": 1.62, "PBEsol": 1.46, "RPBE": 1.34, "optB86b-vdW": 1.43}}, "directions": "That barrier is for travel within the (0 0 1) plane or any equivalent. A vacancy that goes further than 5.8 Å from the guest wasn't tried, and might open more directions at that barrier.", "migration barrier in all three dimensions (an upper bound), eV": {"r²SCAN": 4.1, "PBEsol": 3.81, "RPBE": 3.66, "optB86b-vdW": 3.72}, "agreement": "r²SCAN, PBEsol, RPBE and optB86b-vdW put the migration barrier from 2.79 to 3.35 eV, a spread of 17% of r²SCAN's value."}, "rates": {"about": "Each is log₁₀ of a rate in s⁻¹, as ν exp(−E/kT) with that functional's energy. ν is 5 THz, the frequency in a sine-shaped well of the limiting hop's r²SCAN height, length and mass. That leaves out the entropy and the number of equivalent hops, which can add two or more decades, and an error of 0.1 eV is 0.75 decades at 400 °C.", "one pair's passages over the highest saddle": {"100 °C": {"r²SCAN": -32.6, "PBEsol": -27.7, "RPBE": -25.0, "optB86b-vdW": -26.6}, "400 °C": {"r²SCAN": -12.4, "PBEsol": -9.7, "RPBE": -8.2, "optB86b-vdW": -9.1}, "800 °C": {"r²SCAN": -3.0, "PBEsol": -1.4, "RPBE": -0.4, "optB86b-vdW": -1.0}}}, "the lowest form, in r²SCAN": {"form": "The guest lies off the sites, 1.06 Å from the nearest. Empty or shared sites: Al (1.1 Å from the guest), Ni (1.4 Å from the guest). An atom of Al (3.1 Å from the guest) stands on a site of Ni.", "guest's nearest atoms' distances, Å": {"Al": [2.86, 2.86, 2.87, 3.15, 3.23, 3.23, 3.24, 3.57, 3.58, 3.58, 3.68], "Ni": [3.15, 3.15, 3.16, 3.59, 3.6, 3.61]}, "guest's moment, μB": 0.0, "relaxation volume, Å³": 17.8, "atoms around the guest (x y z from it, Å)": "Al -2.46 -1.43 -0.32; Al 0.01 2.84 -0.32; Al 2.47 -1.42 -0.32; Ni -2.03 -1.18 2.10; Al 0.01 0.00 3.15; Ni 0.01 2.35 2.10; Ni 2.04 -1.18 2.10; Al -2.02 1.17 -2.23; Al 0.01 -2.34 -2.23; Al 2.04 1.17 -2.23"}, "the highest saddle, in r²SCAN": {"on a hop in which": "an atom of Ni moves 2.79 Å and an atom of Al moves 1.66 Å", "guest's nearest atoms' distances, Å": {"Al": [2.86, 3.04, 3.09, 3.11, 3.2, 3.28, 3.33, 3.35], "Ni": [2.96, 3.13, 3.25, 3.46, 3.55, 3.57]}, "guest's moment, μB": 0.0, "relaxation volume, Å³": 17.7, "atoms around the guest (x y z from it, Å)": "Al -1.95 1.84 0.99; Ni 0.23 2.75 1.07; Al 2.77 -1.21 -0.28; Al -1.03 -1.36 -2.58; Al 0.99 -2.82 0.83; Ni 1.04 -2.47 -1.61; Al -1.07 -1.32 2.71; Ni 0.96 -0.18 -3.10; Al -3.22 -0.19 -0.60; Al 3.02 1.12 0.87; Al 0.94 2.14 -2.40; Ni 2.94 0.90 -1.58"}, "path": {"about": "Energies here are r²SCAN's with the quicker settings, over form A, which is the lowest with the final ones. These hops can be repeated without end, and each round advances the guest by 2.0 Å along [1 1 0] on average.", "forms": {"A": {"energy, eV": 0.0, "form": "The guest lies off the sites, 1.06 Å from the nearest. Empty or shared sites: Al (1.1 Å from the guest), Ni (1.4 Å from the guest). An atom of Al (3.1 Å from the guest) stands on a site of Ni."}, "B": {"energy, eV": 0.33, "form": "The guest lies off the sites, 0.97 Å from the nearest. Empty or shared sites: Al (1.0 Å from the guest), Ni (1.5 Å from the guest). An atom of Al (3.1 Å from the guest) stands on a site of Ni."}, "C": {"energy, eV": 1.53, "form": "The guest lies off the sites, 1.01 Å from the nearest. Empty or shared sites: Al (1.0 Å from the guest), Ni (1.6 Å from the guest), Al (2.1 Å from the guest), Ni (3.0 Å from the guest). An atom of Al (3.2 Å from the guest) stands on a site of Ni. An atom of Al (2.8 Å from the guest) lies off the sites, 2.31 Å from an atom of Ni. An atom of Ni (2.9 Å from the guest) lies off the sites, 2.37 Å from an atom of Al."}, "D": {"energy, eV": 1.59, "form": "The guest lies off the sites, 1.36 Å from the nearest. Empty or shared sites: Al (1.4 Å from the guest), Al (1.5 Å from the guest), Ni (2.1 Å from the guest), Ni (2.2 Å from the guest). An atom of Al (3.5 Å from the guest) stands on a site of Ni. An atom of Ni (2.8 Å from the guest) lies off the sites, 2.29 Å from an atom of Al. An atom of Al (3.2 Å from the guest) lies off the sites, 2.43 Å from an atom of Ni."}, "E": {"energy, eV": 2.01, "form": "The guest lies off the sites, 1.26 Å from the nearest. Empty or shared sites: Al (1.3 Å from the guest), Al (1.7 Å from the guest), Ni (2.2 Å from the guest), Ni (2.2 Å from the guest), Ni (4.1 Å from the guest). An atom of Al (2.8 Å from the guest) lies off the sites, 2.32 Å from an atom of Ni. An atom of Ni (2.9 Å from the guest) lies off the sites, 2.3 Å from an atom of Al. An atom of Al (3.1 Å from the guest) lies off the sites, 2.5 Å from an atom of Ni."}, "F": {"energy, eV": 0.65, "form": "The guest lies off the sites, 1.36 Å from the nearest. Empty or shared sites: Al (1.4 Å from the guest), Al (1.4 Å from the guest), Ni (2.1 Å from the guest), Ni (2.1 Å from the guest). An atom of Al (3.1 Å from the guest) lies off the sites, 2.46 Å from an atom of Ni. An atom of Al (3.1 Å from the guest) lies off the sites, 2.46 Å from an atom of Ni."}}, "hops": [{"from": "B", "to": "C", "in which": "an atom of Ni moves 3.07 Å", "top, eV": 2.92}, {"from": "C", "to": "D", "in which": "an atom of Al moves 1.43 Å", "top, eV": 1.65}, {"from": "D", "to": "E", "in which": "an atom of Al moves 1.18 Å", "top, eV": 2.01}, {"from": "E", "to": "F", "in which": "an atom of Ni moves 2.79 Å and an atom of Al moves 1.66 Å", "top, eV": 3.35}, {"from": "F", "to": "E", "in which": "an atom of Ni moves 2.79 Å and an atom of Al moves 1.66 Å", "top, eV": 3.35}, {"from": "E", "to": "D", "in which": "an atom of Al moves 1.18 Å", "top, eV": 2.01}, {"from": "D", "to": "C", "in which": "an atom of Al moves 1.43 Å", "top, eV": 1.65}, {"from": "C", "to": "B", "in which": "an atom of Ni moves 3.07 Å", "top, eV": 2.92}]}, "notes_on_the_results": {"doubts": ["With the highest saddle the whole cell distorts (its far half by 0.13 Å), so that energy may depend much on the cell's size.", "A host atom's hop limits the path, and atoms can take wrong sites well under its top. Cycles with two host atoms on wrong sites weren't tried, so the barrier is an upper bound.", "The host's atoms are arranged otherwise in the lowest pair than round the lone vacancy. The other methods take r²SCAN's choice for each, which may itself make their binding energies differ."]}, "run_times": ["r²SCAN relaxation of the perfect supercell, in our DFT code (90 atoms): 26 s on 16 vCPUs (AMD EPYC).", "r²SCAN single points at the full cutoff, on the fine mesh with a search for lower electronic states, and on the coarse mesh, in our DFT code, 8 runs (89 to 90 atoms): 25 to 37 s each on one H100.", "single points in PBEsol, RPBE, optB86b-vdW, in our DFT code, 4 runs (89 to 90 atoms): 9 to 25 s each on one H100.", "relaxations of a reference crystal or molecule in each functional, in our DFT code, 8 runs (1 to 5 atoms): 6 to 34 s each on 8 vCPUs (AMD EPYC, Intel Xeon).", "a search for forms and paths with the learned potential PET-MAD-S 1.6, which only proposes structures (89 atoms): 2,551 s on 8 vCPUs (AMD EPYC).", "a stretch of the search for the lowest path, which is many r²SCAN relaxations and elastic bands, in our DFT code, 2 runs (89 atoms): 174 to 369 s each on one H100.", "a search for forms and paths with the learned potential PET-OMat-S 1.0, which only proposes structures (89 atoms): 2,990 s on 8 vCPUs (AMD EPYC).", "a search for single sites' forms with the learned potential PET-MAD-S 1.6, which only proposes structures, 2 runs (89 to 90 atoms): 228 to 301 s each on 4 vCPUs (AMD EPYC).", "r²SCAN relaxations of one site, in our DFT code, 2 runs (89 to 90 atoms): 50 to 88 s each on 8 vCPUs (AMD EPYC, AMD EPYC 9755)."]}